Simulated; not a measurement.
{"formula": "Sc2ZnIn", "space_group": "Fm-3m", "property": "relaxed structure and formation energy", "method": {"name": "r²SCAN", "program": "dft", "known_error": "On alloys and other crystals with few anions or none in our tests, it missed measured formation enthalpies by 0.05 eV per atom and volumes by 1.5% on average. Its competing phases and elements may have used any of our builds. Put on one zero, their energies agreed within 0.13 meV per atom in nine of ten, but about one magnetic run in fifty ended in another state."}, "notes": ["A learned potential took the relaxation's first steps, and DFT finished it. No distortion of lower symmetry was looked for, except any that an order of spins or orbitals brings, so the crystal may be unstable against one.", "The hull is built from a list of measured and predicted phases of these elements, in the same method. Most of those were relaxed by a learned potential and then loosely by DFT, which in a few left the potential's cell as it was.", "In our tests the cohesive energies of 22 transition metals missed by 0.4 eV per atom on average, and a compound carries its elements' errors in proportion.", "The states at the Fermi level are averaged over about 0.1 eV.", "The formation energy is relative to hcp Sc (ferromagnetic in r²SCAN, unlike the real metal; the moments lower that metal by about 40 meV per Sc atom), hcp Zn and tetragonal In.", "The relaxed crystal is itself among the listed phases, one from the Materials Project."], "caution": "Some of these results are doubtful; see the notes after them.", "values": {"formation_energy_eV_per_atom": -0.459, "energy_above_hull_meV_per_atom": 23, "cohesive_energy_eV_per_atom": 3.44, "band_gap_eV": 0.0, "states_at_fermi_level_per_eV_per_atom": 0.76, "unenhanced_sommerfeld_coefficient_mJ_per_K2_per_mol_of_atoms": 1.79, "density_g_per_cm3": 5.48, "volume_Å3_per_atom": 20.48, "magnetic_order": "ferromagnetic", "kind_of_order_is_decided_in_this_method": false, "net_moment_μB_per_formula_unit": 0.15, "dimensions_of_bonding": 3, "is_polar": false, "nearest_neighbours_Å": {"Sc–In": 2.99, "Sc–Zn": 2.99}, "neighbours": {"Sc": "4 Zn at 2.99 Å, 4 In at 2.99 Å and 6 Sc at 3.45 Å", "Zn": "8 Sc at 2.99 Å and 6 In at 3.45 Å", "In": "8 Sc at 2.99 Å and 6 Zn at 3.45 Å"}, "lowest_mixture_of_other_formulas": [{"formula": "Sc3Zn2In", "space_group": "P4/mmm", "share_of_atoms": 0.75, "formation_energy_eV_per_atom": -0.457, "structure_is_from": "Alexandria"}, {"formula": "ScIn", "space_group": "P4/mmm", "share_of_atoms": 0.25, "formation_energy_eV_per_atom": -0.556, "structure_is_from": "the Materials Project"}], "energy_above_that_mixture_meV_per_atom": 23}, "structure": {"cell": {"a": 6.894}, "sites": [["Sc", "8c", 0.25, 0.25, 0.25], ["Zn", "4a", 0, 0, 0], ["In", "4b", 0.5, 0.5, 0.5]], "relaxed_in": "r²SCAN", "before_relaxation": {"source": "a calculated one from the Materials Project", "space_group": "Fm-3m", "cell": {"a": 6.902}, "sites": [["Sc", "8c", 0.25, 0.25, 0.25], ["Zn", "4a", 0, 0, 0], ["In", "4b", 0.5, 0.5, 0.5]]}}, "notes_on_the_results": {"notes": ["Another structure of this formula, one from Alexandria in space group P4/mmm, lies 19 meV per atom below the crystal. That structure has a formation energy of −0.478 eV per atom and 20.4 Å³ per atom, and is listed with 4 atoms in its primitive cell. On its own mesh of k-points, that structure's gap is zero in r²SCAN.", "The magnetic order is undecided, since the lowest states are too close to rank with confidence. DFT often gives a metal weak moments that the real one lacks, so this one's may not be real."]}, "run_times": {"relaxation_and_ground_state": ["The learned potential PET-MAD, first guess at the structure, which DFT may not use (4 atoms): 13 s on 4 vCPUs (AMD EPYC).", "r²SCAN single point, 8 runs: from 4 s (4 atoms, 8×8×8 k-mesh, spin-polarised, light settings) to 17 s (8 atoms, 256 k-points, spin-polarised, light settings) on 4 vCPUs (Intel Xeon), summing to 59 s.", "r²SCAN relaxation, 2 runs (4 atoms, 4 steps): 8 s (14×14×14 k-mesh) and 11 s (8×8×8 k-mesh) on 4 vCPUs (Intel Xeon).", "r²SCAN relaxation (4 atoms, 14×14×14 k-mesh, spin-polarised, 4 steps): 12 s on 16 vCPUs (Intel Xeon).", "r²SCAN single point with band energies (4 atoms, 14×14×14 k-mesh, bands at 108 k-points, spin-polarised): 29 s on 4 vCPUs (Intel Xeon).", "Together these used 11 vCPU-minutes."]}}